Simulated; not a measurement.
{"formula": "B2O3", "space_group": "Cmc2_1", "property": "dielectric response", "method": {"name": "r²SCAN perturbation theory, at 0 K", "program": "dft", "known_error": "In our tests against measurements, in r²SCAN, electronic permittivities of main-group and closed-shell compounds were typically 4% too high (65 crystals), and static ones under 20 were 4% off (85, mostly measured at room temperature)."}, "notes": ["The indices and the reflectance, at normal incidence, hold well below the gap and above the vibrations, and the polarisability is by Clausius and Mossotti's relation. A single permittivity is a mean over directions, and the single index and the reflectance follow from the mean electronic permittivity. The principal indices are listed lowest first, and the birefringence is their spread.", "Tensors have x along a and y in the plane of a and b, and a Born tensor is that of the atom at its site's listed position, with a row for each direction of the field. An element's sites are numbered in the structure's order.", "The listed frequencies are harmonic, at Γ and transverse, with each degenerate set given once. Stability away from Γ wasn't calculated.", "The static permittivity is for a cell that keeps its shape, so it leaves out any part from a piezoelectric strain.", "The remaining notes are on the crystal's structure and ground state.", "The measured crystal that matches it was made under high pressure, and may be only metastable at normal pressure.", "A real form can lie above another if it is made at high pressure or temperature. DFT can also misrank two forms, as r²SCAN puts rutile above anatase, and hcp Co above bcc.", "The gap in r²SCAN is typically 20 to 30% too narrow, by our tests."], "caution": "The crystal's structure or ground state is in some doubt; see the notes after the results.", "structure": {"cell": {"a": 7.809, "b": 4.617, "c": 4.132}, "sites": [["B", "8b", 0.1651, 0.1591, 0], ["O", "4a", 0, 0.2453, 0.9325], ["O", "8b", 0.2091, 0.1304, 0.3505]], "relaxed_in": "r²SCAN", "starting_structure": "a measured one from the Crystallography Open Database"}, "values": {"static_permittivity": 6.2, "electronic_permittivity": 2.89, "ionic_permittivity": 3.31, "refractive_index": 1.7, "principal_refractive_indices": [1.686, 1.699, 1.716], "birefringence": 0.03, "reflectance_below_the_gap": 0.067, "electronic_polarisability_Å3_per_formula_unit": 3.44, "static_permittivity_tensor": [[6.08, 0, 0], [0, 6.28, 0], [0, 0, 6.25]], "electronic_permittivity_tensor": [[2.94, 0, 0], [0, 2.84, 0], [0, 0, 2.89]], "born_charges_e": [{"site": "B", "mean": 2.62, "tensor": [[2.87, -0.17, 0.1], [0.14, 2.46, -0.05], [-0.06, -0.02, 2.53]]}, {"site": "O1", "mean": -1.73, "tensor": [[-2.94, 0, 0], [0, -1.13, 0.04], [0, 0.02, -1.11]]}, {"site": "O2", "mean": -1.75, "tensor": [[-1.4, -0.5, -0.38], [-0.53, -1.89, 0.1], [-0.26, 0.16, -1.97]]}], "infrared_active_frequencies_cm-1": [289, 299, 337, 456, 528, 590, 600, 699, 700, 778, 804, 835, 861, 881, 924, 1001, 1059, 1118, 1195, 1256], "permittivity_that_each_adds": [0.0, 0.03, 0.03, 0.0, 0.09, 0.01, 0.16, 0.01, 0.21, 0.12, 0.01, 0.92, 0.84, 0.27, 0.0, 0.24, 0.0, 0.03, 0.03, 0.3], "other_optical_frequencies_cm-1": [389, 558, 672, 816, 859, 957, 1256], "highest_polar_longitudinal_frequency_cm-1": 1537}, "measured": ["Measured on B2O3 (amorphous): refractive index 1.4637 (at 589 nm, fused glass).", "Measured on B2O3 (amorphous): refractive index 1.459 (glass).", "Measured on B2O3 (amorphous, dense glass): refractive index 1.468 (at 589 nm, densified glass).", "Measured on B2O3 (hexagonal, P3121): size of the birefringence 0.033.", "Measured on B2O3 (amorphous): static permittivity 3.2 (trace sodium oxide impurity)."], "ground_state": {"method": "r²SCAN", "program": "dft", "energy_above_hull_meV_per_atom": 11, "magnetic_order": "none"}, "notes_on_the_results": {"notes": ["Of the 3.31 that the ions add to the mean permittivity, 0.92 comes from the vibration at 835 cm⁻¹ (kinetic energy 53% B and 47% O), 0.84 from that at 861 cm⁻¹ (55% B and 45% O) and 0.30 from that at 1256 cm⁻¹ (63% O and 37% B). The lowest vibration that adds 0.1 or more is at 600 cm⁻¹ (79% O and 21% B), and adds 0.16. The polar vibrations' mean frequency, weighted by what each adds and taken over inverse squares, is 828 cm⁻¹. That leaves out those under 528 cm⁻¹, which together add only 0.07.", "The lowest optical vibration's kinetic energy is 92% O, and the highest one's 63% O and 37% B.", "The remaining notes are on the crystal's structure and ground state.", "The crystal lies 11 meV per atom above another structure of this formula, a measured one (COD 1510796) in space group P3_121."]}, "run_times": {"this_property": ["r²SCAN DFPT Γ-point phonons, permittivity and Born charges with their ground state (10 atoms, 120 k-points, further k-points of its own for the field's response): 11 s on 16 vCPUs (AMD EPYC)."]}}